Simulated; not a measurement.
{"formula": "Li5GaS4", "space_group": "P2_1/m", "property": "refractive index and optical absorption", "method": {"name": "r²SCAN by independent particles, moved to HSE06's gap, without excitons, local fields, phonons or spin–orbit coupling", "program": "dft", "known_error": "In our tests on 54 crystals with direct gaps over 1.2 eV, it missed the refractive index measured below the gap by 3% on average, while Abbe numbers were about a quarter too high, and absorption near the edge was often only half the measured."}, "notes": ["The onsets share the error of HSE06's gap. In our tests on 150 semiconductors to which it gave 1 to 4 eV, HSE06 missed the measured gap by 0.3 eV on average, and was up to about 1 eV too narrow in ionic ones.", "The remaining notes are on the crystal's structure and ground state.", "The gap in r²SCAN is typically 20 to 30% too narrow, by our tests."], "structure": {"cell": {"a": 6.246, "b": 7.815, "c": 6.871, "beta": 90.67}, "sites": [["Li", "2a", 0, 0, 0], ["Li", "2e", 0.0085, 0.25, 0.4606], ["Li", "2e", 0.3448, 0.25, 0.8335], ["Li", "4f", 0.3549, 0.5134, 0.3337], ["Ga", "2e", 0.6287, 0.25, 0.1718], ["S", "2e", 0.2613, 0.25, 0.1733], ["S", "2e", 0.7527, 0.25, 0.8632], ["S", "4f", 0.2432, 0.5137, 0.669]], "relaxed_in": "r²SCAN", "starting_structure": "a calculated one from the Open Quantum Materials Database"}, "values": {"refractive_index_at_long_wavelengths": 2.09, "electronic_permittivity": 4.36, "refractive_index_at_589_nm": 2.16, "refractive_index_at_589_nm_by_polarisation": {"along b": 2.14, "at 3° from c": 2.15, "nearly perpendicular to the bc plane": 2.18}, "birefringence_at_long_wavelengths": 0.035, "birefringence_at_589_nm": 0.041, "abbe_number": 23, "onset_of_direct_absorption_at_1_per_μm_eV": 4.21, "onset_above_band_gap_eV": 0.26, "onset_of_direct_absorption_at_10_per_μm_eV": 4.95, "direct_absorption_at_589_nm_per_μm": 0, "efficiency_of_an_ideal_solar_cell_0.5_μm_thick_by_direct_absorption_percent": 0.0}, "ground_state": {"method": "r²SCAN", "program": "dft", "energy_above_hull_meV_per_atom": 15, "magnetic_order": "none"}, "notes_on_the_results": {"notes": ["Every transition is moved up by 0.53 eV, which makes the least direct gap 4.18 eV, as in HSE06. The band gap in HSE06 is 3.95 eV, and without phonons nothing is absorbed between the two.", "The transition across r²SCAN's least direct gap, at Γ, is allowed: its Kane energy 2|p|²/m is 2.02 eV, as a mean over polarisations.", "Some polarisation reaches 1 per μm at 4.18 eV, and at 4.42 eV all of them do, a spread of 0.23 eV. The first polarisation lies along a and the last along c, 89° apart.", "Up to 11 eV, the mean ε₂, smoothed, has a peak of 9.9 at 7.8 eV."]}, "run_times": {"this_property": ["HSE06 single point with band energies (20 atoms, 16 k-points, bands at 4 k-points): 16 s on 16 vCPUs (AMD EPYC).", "r²SCAN single point with independent-particle optics, 2 runs (20 atoms, 48 k-points): 20 s (1 k-point for the optics, 38 empty bands) and 6.3 min (68 empty bands) on 4 vCPUs (AMD EPYC).", "Together these used 31 vCPU-minutes."]}}